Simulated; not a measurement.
{"formula": "Ba2Fe2OSe2F2", "space_group": "I4/mmm", "property": "electronic permittivity and Born charges", "method": {"name": "HSE06 perturbation theory, with the ions held, on the structure from r²SCAN, in its magnetic order and averaged over that order's domains", "program": "dft", "known_error": "In our tests of HSE06 on 15 magnetic insulators, beside four in which it gave no value or didn't finish, the electronic permittivity was typically 6% from the measured one, and no crystal's mean error was much over 10%, except in two compounds of Eu, whose values were 20 and 51% too high."}, "notes": ["The indices and the reflectance, at normal incidence, hold well below the gap and above the vibrations, and the polarisability is by Clausius and Mossotti's relation. A single permittivity is a mean over directions, and the single index and the reflectance follow from the mean electronic permittivity. The principal indices are listed lowest first, and the birefringence is their spread.", "Tensors have x along a and y in the plane of a and b, and a Born tensor is that of the atom at its site's listed position, with a row for each direction of the field.", "The structure's stability wasn't tested in HSE06.", "The remaining notes are on the crystal's structure and ground state.", "r²SCAN can choose the wrong magnetic order, or give one to a crystal that really has none.", "r²SCAN puts the magnetic metals Cr, Fe and Co too low in energy beside many of their compounds, so this crystal's energy above the hull may be too high."], "caution": "Some of these results are doubtful; see the notes after them.", "structure": {"cell": {"a": 4.175, "c": 19.726}, "sites": [["Ba", "4e", 0, 0, 0.1695], ["Fe", "4c", 0, 0.5, 0], ["O", "2a", 0, 0, 0], ["Se", "4e", 0, 0, 0.4116], ["F", "4d", 0, 0.5, 0.25]], "relaxed_in": "r²SCAN", "starting_structure": "a measured one from the Crystallography Open Database"}, "values": {"electronic_permittivity": 4.7, "refractive_index": 2.17, "principal_refractive_indices": [2.013, 2.242, 2.242], "birefringence": 0.23, "reflectance_below_the_gap": 0.136, "electronic_polarisability_Å3_per_formula_unit": 22.7, "electronic_permittivity_tensor": [[5.03, 0, 0], [0, 5.03, 0], [0, 0, 4.05]], "born_charges_e": [{"site": "Ba", "mean": 2.91, "tensor": [[2.65, 0, 0], [0, 2.65, 0], [0, 0, 3.42]]}, {"site": "Fe", "mean": 2.12, "tensor": [[2.66, 0, 0], [0, 2.68, 0], [0, 0, 1.04]]}, {"site": "O", "mean": -2.72, "tensor": [[-3.52, 0, 0], [0, -3.52, 0], [0, 0, -1.1]]}, {"site": "Se", "mean": -1.98, "tensor": [[-2.2, 0, 0], [0, -2.2, 0], [0, 0, -1.55]]}, {"site": "F", "mean": -1.69, "tensor": [[-1.36, 0, 0], [0, -1.36, 0], [0, 0, -2.36]]}]}, "ground_state": {"method": "r²SCAN", "program": "dft", "energy_above_hull_meV_per_atom": 31, "magnetic_order": "antiferromagnetic"}, "notes_on_the_results": {"notes": ["The field's k-mesh was a little too coarse. So HSE06's response is corrected by half of the change that PBEsol+U shows from that mesh to a converged one, since HSE06's electronic permittivity changed by about that share in our tests. Uncorrected, the mean electronic permittivity is 4.68.", "Where the gap without exact exchange is narrow or closed, as it is here, HSE06's electronic permittivity can be far off.", "The remaining notes are on the crystal's structure and ground state.", "Without a U, the gap in r²SCAN of a compound with moments on an open d shell can be several times too narrow."]}, "run_times": {"this_property": ["HSE06 single point (36 atoms, 12 k-points, spin-polarised): 2.2 min on 16 vCPUs (AMD EPYC).", "HSE06 DFPT permittivity and Born charges with their ground state (36 atoms, 12 k-points, spin-polarised): 1.9 h on 32 vCPUs (AMD EPYC).", "PBEsol+U single point, 3 runs (36 atoms, spin-polarised): from 16 s (18 k-points) to 36 s (75 k-points) on 16 vCPUs (AMD EPYC), summing to 70 s.", "PBEsol+U search for the lowest filling of the orbitals (36 atoms, 9 k-points, spin-polarised, light settings): 80 s on 16 vCPUs (AMD EPYC).", "PBEsol+U single point with band energies, 3 runs (36 atoms, 75 k-points, spin-polarised): from 52 s (bands at 25 k-points) to 84 s (bands at 61 k-points) on 16 vCPUs (AMD EPYC), summing to 3.3 min.", "PBEsol+U DFPT permittivity and Born charges with their ground state (36 atoms, 12 k-points, spin-polarised): 13 min on 16 vCPUs (AMD EPYC).", "PBEsol+U DFPT permittivity and Born charges with their ground state (36 atoms, 24 k-points, 192-point k-mesh for the field's response in a reduced basis, spin-polarised): 32 min on 32 vCPUs (Intel Xeon).", "Together these used 83 vCPU-hours."]}}